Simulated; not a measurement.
{"formula": "PdPt5Bi", "space_group": "P4/mmm", "property": "electric field gradients and quadrupole couplings", "method": {"name": "r²SCAN", "program": "our DFT code", "known_error": "These runs use's own PAW data, which differ from the ground state's."}, "notes": ["Spin–orbit coupling is left out, which can move the gradients at and beside Pt and Bi. In our tests it moved some heavy elements' by next to nothing, and Bi's in Bi₂Se₃ by over half."], "caution": "Some of these results are doubtful; see the notes after them.", "structure": {"cell": {"a": 3.878, "c": 8.2}, "sites": [["Pd", "1a", 0, 0, 0], ["Pt", "1c", 0.5, 0.5, 0], ["Pt", "4i", 0, 0.5, 0.2482], ["Bi", "1d", 0.5, 0.5, 0.5]], "relaxed_in": "r²SCAN", "starting_structure": "a calculated one from the Alexandria database"}, "values": {"sites": {"Pd": {"Vzz_1e21_V_per_m2": -1.73, "asymmetry": 0.0, "isotope": "105Pd", "quadrupole_coupling_size_MHz": 27.7, "highest_NQR_line_MHz": 8.31}, "Pt1": {"Vzz_1e21_V_per_m2": -6.62, "asymmetry": 0.0}, "Pt2": {"Vzz_1e21_V_per_m2": -6.79, "asymmetry": 0.71}, "Bi": {"Vzz_1e21_V_per_m2": -22.8, "asymmetry": 0.0, "Vzz_axis": "along c", "isotope": "209Bi", "quadrupole_coupling_size_MHz": 233, "highest_NQR_line_MHz": 38.8}}}, "ground_state": {"method": "r²SCAN", "program": "our DFT code", "energy_above_hull_meV_per_atom": 56, "magnetic_order": "none"}, "notes_on_the_results": {"notes": ["The gradients are for atoms at rest. Vzz is the tensor's principal value of largest size. A coupling is the size of eQVzz/h, for the isotope's tabulated quadrupole moment Q (Stone, IAEA, INDC(NDS)-0833, 2021, and for Bi arXiv:2503.19488). A site's number counts its element's sites in the structure's order.", "By Löwdin's projections in our DFT code, Bi's p orbital along the axis of Vzz holds 1.08 electrons, and the two across it 0.98 each on average. These counts move charge from anions to cations, so they compare only between sites with like neighbours, and to about 0.03 electron. In our tests an imbalance of under 0.2 electron followed the gradient poorly.", "The gradient at Pd, Pt1 and Pt2 is what is left of large parts that cancel. In our repeats of gradients over 0.3 × 10²¹ V/m² that passed our other checks, our DFT code's and VASP's sizes differed by over a quarter at 3 of 36 sites of Pd.", "At Pd, Pt1 and Pt2, a coarser mesh of k-points may change the gradient by up to a quarter, or by 0.04 × 10²¹ V/m² where it is small.", "We haven't compared a gradient at Pt1 and Pt2 with measurement, so the known error doesn't cover it."]}, "run_times": {"this_property": ["Our DFT code, r²SCAN single point with electric field gradients (7 atoms, 3,150 k-points): 70 s on 4 vCPUs (Intel Xeon).", "Our DFT code, r²SCAN single point with electric field gradients on a coarser k-mesh as a check (7 atoms, 1,440 k-points): 36 s on 4 vCPUs (Intel Xeon).", "Our DFT code, r²SCAN single point (7 atoms, 726 k-points): 16 s on 4 vCPUs (Intel Xeon).", "Together these used 8.1 vCPU-minutes."]}}